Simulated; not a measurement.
{"formula": "PrYCu2O4", "space_group": "P-3m1", "property": "effective masses", "method": {"name": "r²SCAN without spin–orbit coupling or phonons, as the bare bands' conductivity masses, averaged over each edge's carriers at 300 K", "program": "Our DFT code and BoltzTraP2 26.3.1"}, "notes": ["A carrier's mass is the harmonic mean over directions.", "The distance to the next band is the least at one k-point, among the states within 0.1 eV of the edge.", "Real 4f levels, which are left out, can lie within the gap, and then take the place of a band edge.", "The remaining notes are on the crystal's structure and ground state.", "Pr is calculated as trivalent, with its 4f electrons held in the core, so their moment and levels are left out. Its PAW file is pslibrary's, regenerated with an added f projector that was set by agreement with VASP.", "r²SCAN binds monovalent Cu in oxides too weakly against divalent Cu and the metal, by about 0.1 eV for each Cu atom in our test against measurement. So it makes Cu₂O unstable against CuO and Cu, though the real one is stable. Pr's filled 4f level can really lie above the anions' bands, and narrow the gap greatly.", "r²SCAN puts Cu's and Ag's filled d levels too high, so such a compound's gap is typically 0.8 to 1.5 eV too narrow, and can close."], "caution": "Some of these results are doubtful; see the notes after them.", "values": {"electron_mass_mₑ": 0.76, "electron_masses_by_direction_mₑ": {"in the ab plane": 0.72, "along c": 0.87}, "electron_density_of_states_mass_mₑ": 1.8, "effective_density_of_conduction_states_at_300_K_per_cm3": 6e+19, "conduction_bottom_at": "M", "distance_to_the_next_conduction_band_eV": 0.57, "hole_mass_mₑ": 3.7, "hole_masses_by_direction_mₑ": {"in the ab plane": 4.0, "along c": 3.1}, "hole_density_of_states_mass_mₑ": 11, "effective_density_of_valence_states_at_300_K_per_cm3": 8.7e+20, "valence_top_at": "K", "distance_to_the_next_valence_band_eV": 0.0}, "structure": {"cell": {"a": 3.666, "c": 11.352}, "sites": [["Pr", "1a", 0, 0, 0], ["Y", "1b", 0, 0, 0.5], ["Cu", "2d", "1/3", "2/3", 0.2566], ["O", "2d", "1/3", "2/3", 0.0979], ["O", "2d", "1/3", "2/3", 0.4153]], "relaxed_in": "r²SCAN", "starting_structure": "a calculated one from the Open Quantum Materials Database"}, "ground_state": {"method": "r²SCAN", "program": "our DFT code", "energy_above_hull_meV_per_atom": 51, "magnetic_order_without_4f_moments": "none"}, "notes_on_the_results": {"notes": ["HSE06 puts the valence top at H, so the holes' masses may differ from these."], "on_the_method": {"known_error": "We have no test on bands as narrow as its holes', whose masses depend strongly on the functional, and whose real carriers often hop as small polarons."}}, "run_times": {"this_property": ["Our DFT code, r²SCAN single point with band energies (8 atoms, 98 k-points, bands at 58 k-points): 8 s on 4 vCPUs (Intel Xeon).", "Our DFT code, r²SCAN single point with band energies, 4 runs (8 atoms, 98 k-points): from 8 s (bands at 266 k-points) to 14 s (bands at 320 k-points) on 16 vCPUs (Intel Xeon), summing to 44 s.", "BoltzTraP2, band interpolation and Boltzmann transport (8 atoms, 8 bands, 551 irreducible k-points): 8 s on 4 vCPUs (AMD EPYC).", "Together these used 13 vCPU-minutes."]}}